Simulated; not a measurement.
{"formula": "Na2CaTiO4", "space_group": "I-42m", "property": "electric field gradients and quadrupole couplings", "method": {"name": "r²SCAN", "program": "dft", "known_error": "In our tests on 74 crystals, 83 quadrupole couplings of various elements lay typically 10% from the measured ones, and within 25% four times in five, though small ones can be far off."}, "notes": ["The gradients are for atoms at rest. Vzz is the tensor's principal value of largest size. A coupling is the size of eQVzz/h, for the isotope's tabulated quadrupole moment Q (Stone, IAEA, INDC(NDS)-0833, 2021).", "The remaining notes are on the crystal's structure and ground state.", "In a wide-gap oxide of Ti, V, Nb, Ta, Mo or W, the gap in r²SCAN is typically 0 to 15% below the measured edge of absorption, by our tests."], "values": {"sites": {"Na": {"Vzz_1e21_V_per_m2": -0.83, "asymmetry": 0.0, "Vzz_axis": "along c", "isotope": "23Na", "quadrupole_coupling_size_MHz": 2.08, "highest_NQR_line_MHz": 1.04}, "Ca": {"Vzz_1e21_V_per_m2": 4.92, "asymmetry": 0.0, "isotope": "43Ca", "quadrupole_coupling_size_MHz": 4.85, "highest_NQR_line_MHz": 1.04}, "Ti": {"Vzz_1e21_V_per_m2": 0.7, "asymmetry": 0.0, "isotope": "49Ti", "quadrupole_coupling_size_MHz": 4.21, "highest_NQR_line_MHz": 0.901}, "O": {"Vzz_1e21_V_per_m2": 0.71, "asymmetry": 0.04, "isotope": "17O", "quadrupole_coupling_size_MHz": 0.437, "highest_NQR_line_MHz": 0.131}}}, "structure": {"cell": {"a": 4.945, "c": 10.015}, "sites": [["Na", "4d", 0, 0.5, 0.25], ["Ca", "2a", 0, 0, 0], ["Ti", "2b", 0, 0, 0.5], ["O", "8i", 0.2144, 0.2144, 0.3955]], "relaxed_in": "r²SCAN", "starting_structure": "a calculated one, made by putting other elements into a structure from the Materials Project or the Crystallography Open Database and relaxing it with the learned potential PET-OMat"}, "ground_state": {"method": "r²SCAN", "program": "dft", "energy_above_hull_meV_per_atom": 83, "magnetic_order": "none"}, "run_times": {"this_property": ["r²SCAN single point with electric field gradients (8 atoms, 400 k-points): 17 s on 4 vCPUs (Intel Xeon)."]}}